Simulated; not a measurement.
{"formula": "Cs2Zn3GeAs4", "space_group": "C222", "property": "relaxed structure and formation energy", "method": {"name": "r²SCAN+rVV10", "program": "dft"}, "notes": ["A learned potential took the relaxation's first steps, and DFT finished it. No distortion of lower symmetry was looked for, except any that an order of spins or orbitals brings, so the crystal may be unstable against one.", "The hull is built from a list of measured and predicted phases of these elements, in the same method. Most of those were relaxed by a learned potential and then loosely by DFT, which in a few left the potential's cell as it was.", "A label such as Zn1 counts that element's sites, in the structure's order.", "Our list of phases has no other structure of this formula, so none was compared."], "caution": "Some of these results are doubtful; see the notes after them.", "structure": {"cell": {"a": 5.821, "b": 15.123, "c": 5.813}, "sites": [["Cs", "4k", 0.25, 0.25, 0.2446], ["Zn", "2a", 0, 0, 0], ["Zn", "2b", 0, 0.5, 0], ["Zn", "2c", 0.5, 0, 0.5], ["Ge", "2d", 0, 0, 0.5], ["As", "8l", 0.2425, 0.0992, 0.7419]], "relaxed_in": "r²SCAN+rVV10", "before_relaxation": {"source": "a calculated one, made by putting other elements into a structure from the Materials Project or the Crystallography Open Database and relaxing it with the learned potential PET-OMat", "space_group": "C222", "cell": {"a": 5.961, "b": 15.228, "c": 5.957}, "sites": [["Cs", "4k", 0.25, 0.25, 0.2477], ["Zn", "2a", 0, 0, 0], ["Zn", "2b", 0, 0.5, 0], ["Zn", "2c", 0.5, 0, 0.5], ["Ge", "2d", 0, 0, 0.5], ["As", "8l", 0.2447, 0.0994, 0.7446]]}}, "values": {"formation_energy_eV_per_atom": -0.441, "energy_above_hull_meV_per_atom": 0, "cohesive_energy_eV_per_atom": 2.73, "band_gap_eV": 0.0, "states_at_fermi_level_per_eV_per_atom": 0.08, "unenhanced_sommerfeld_coefficient_mJ_per_K2_per_mol_of_atoms": 0.19, "density_g_per_cm3": 5.41, "volume_Å3_per_atom": 25.59, "magnetic_order": "none", "dimensions_of_bonding": 3, "is_polar": false, "nearest_neighbours_Å": {"Ge–As": 2.49, "Zn–As": 2.54, "Cs–As": 3.66}, "neighbours": {"Cs": "8 As at 3.66 to 3.73 Å [CsAs₈ cube]", "Zn1": "4 As at 2.55 Å, 2 Ge at 2.91 Å and 2 Zn at 2.91 Å [ZnAs₄ tetrahedron]", "Zn2": "4 As at 2.60 Å and 4 Zn at 2.91 Å [ZnAs₄ tetrahedron]", "Zn3": "4 As at 2.54 Å, 2 Zn at 2.91 Å and 2 Ge at 2.91 Å [ZnAs₄ tetrahedron]", "Ge": "4 As at 2.49 Å and 4 Zn at 2.91 Å [GeAs₄ tetrahedron]", "As": "1 Ge at 2.49 Å, 3 Zn (1 at 2.54, 1 at 2.55 and 1 at 2.60 Å) and 4 Cs at 3.66 to 3.73 Å"}, "lowest_mixture_of_other_formulas": [{"formula": "CsZn4As3", "space_group": "P4/mmm", "share_of_atoms": 0.571, "formation_energy_eV_per_atom": -0.403, "structure_is_from": "the Materials Project"}, {"formula": "Cs2Ge3As3", "space_group": "Pnnm", "share_of_atoms": 0.267, "formation_energy_eV_per_atom": -0.412, "structure_is_by_analogy": true}, {"formula": "Cs2As3", "space_group": "Fmmm", "share_of_atoms": 0.119, "formation_energy_eV_per_atom": -0.591, "structure_is_from": "the Materials Project"}, {"formula": "CsZnAs", "space_group": "P-6m2", "share_of_atoms": 0.043, "formation_energy_eV_per_atom": -0.576, "structure_is_by_analogy": true}], "energy_above_that_mixture_meV_per_atom": -6}, "notes_on_the_results": {"notes": ["The states at the Fermi level are averaged over about 0.1 eV. Its bands overlap so little that this average may be what gives it most of them, so they and the Sommerfeld coefficient are only rough.", "Through their 4 As, Zn1 and Zn3 each share edges with 2 Zn and 2 Ge, and corners with 4 Zn (Zn–As–Zn 108°). Through its 4 As, Zn2 shares edges with 4 Zn, and corners with 4 Ge. Through its 4 As, Ge shares edges with 4 Zn, and corners with 4 Zn. That count leaves out Cs.", "The formation energy is relative to bcc Cs, hcp Zn, diamond Ge and grey As.", "The relaxed crystal is itself among the listed phases, one built by analogy with a form of Rb₂Zn₃GeAs₄.", "No lower state came from starting with parallel spins.", "It has no gap, as the valence and conduction bands overlap, by at least 0.10 eV.", "Its bands, in r²SCAN+rVV10, touch or overlap only slightly, and that functional can close a real gap."], "on_the_method": {"known_error": "On compounds with a large volume per atom in our tests, it missed measured formation enthalpies by 0.06 eV per atom and volumes by 1.7% on average. Its competing phases and elements may have used any of our builds. Put on one zero, their energies agreed within 0.13 meV per atom in nine of ten, but about one magnetic run in fifty ended in another state."}}, "run_times": {"relaxation_and_ground_state": ["The learned potential PET-MAD, first guess at the structure, which DFT may not use (10 atoms): 10 s on 4 vCPUs (AMD EPYC).", "r²SCAN+rVV10 single point, 2 runs (10 atoms): 8 s (36 k-points, spin-polarised) and 8 s (144 k-points, light settings) on 4 vCPUs (AMD EPYC).", "r²SCAN+rVV10 single point, 3 runs (10 atoms): from 7 s (420 k-points) to 9 s (144 k-points, spin-polarised, light settings) on 16 vCPUs, summing to 23 s.", "r²SCAN+rVV10 relaxation (10 atoms, 160 k-points, 6 steps): 10 s on 16 vCPUs (AMD EPYC).", "r²SCAN+rVV10 single point with band energies, 4 runs (10 atoms, 200 k-points): from 9 s (bands at 17 k-points) to 21 s (bands at 519 k-points) on 16 vCPUs, summing to 57 s.", "Together these used 26 vCPU-minutes."]}}